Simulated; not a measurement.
{"formula": "Ba2BiOsO6", "space_group": "R-3", "property": "band gap", "method": {"name": "HSE06, without phonons or spin–orbit coupling", "program": "dft", "known_error": "In our one test on a magnet of a 4d or 5d metal HSE06's gap was about 2 eV wider than the measured one, and in 44 magnetic insulators of 3d metals it missed by 0.7 eV on average."}, "notes": ["Whether the gap is direct is judged in the zone of the magnetic cell, which is twice as large as the crystal's primitive cell and folds its bands.", "Spin–orbit coupling, which is left out, may change this gap.", "The remaining notes are on the crystal's structure and ground state.", "The magnetic orders were compared without spin–orbit coupling, which is strong on Os, and can change which is lowest.", "r²SCAN can choose the wrong magnetic order, or give one to a crystal that really has none."], "structure": {"cell": {"a": 6.042, "c": 14.605}, "sites": [["Ba", "6c", 0, 0, 0.2511], ["Bi", "3a", 0, 0, 0], ["Os", "3b", 0, 0, 0.5], ["O", "18f", 0.0287, 0.4715, 0.2443]], "relaxed_in": "r²SCAN", "starting_structure": "a calculated one, made by putting other elements into a structure from the Materials Project or the Crystallography Open Database and relaxing it with the learned potential PET-OMat"}, "values": {"band_gap_eV": 2.3, "gap_type": "indirect", "least_direct_gap_eV": 2.38, "band_gap_with_spin_orbit_eV": null}, "ground_state": {"method": "r²SCAN", "program": "dft", "energy_above_hull_meV_per_atom": 0, "band_gap_eV": 1.15, "band_gap_with_spin_orbit_eV": 0.76, "magnetic_order": "antiferromagnetic"}, "notes_on_the_results": {"notes": ["HSE06 with spin–orbit coupling isn't set up here for magnets. The change that the coupling makes in r²SCAN would leave a gap of 1.91 eV, but what it does to this partly filled shell there needn't hold in HSE06."]}, "run_times": {"this_property": ["HSE06 single point with band energies (20 atoms, 24 k-points, bands at 5 k-points, spin-polarised): 70 s on 16 vCPUs (Intel Xeon)."]}}